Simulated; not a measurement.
{"formula": "HgP2H4", "space_group": "Cc", "property": "orbital make-up of the electronic states", "method": {"name": "r²SCAN, with Löwdin's projections of the states", "program": "our DFT code", "known_error": "In our tests on 61 crystals, our DFT code and VASP agreed within 0.05 eV on a centre and 1 point on a share nine times in ten, but another choice of orbitals often changes a share by 10 to 60% of itself, and typically moves a centre by 0.1 eV, or by 0.3 for an early metal's d and 0.7 for a metal's p."}, "notes": ["Our DFT code projects the states on free atoms' orbitals, made orthogonal by Löwdin's method, and our own script averages over energy, so counts and shares are approximate.", "A shell's centre is the mean energy of the middle 80% of its filled states, over all its element's atoms, and its marks are the means around their 10% and 90% points. Its count includes its share of the bonds, so a formally empty shell has one too.", "Energies are from the valence-band top, and states are counted down to −12 eV, or −17 for Hg 5d and P 3p. A shell may have gaps between its marks, so its centre is a mean and needn't be a level. Weight in a distant band can pull a mark far out, and the centre too.", "The shares of the highest filled and the lowest empty state are means over any states that are degenerate with them. Those within 0.3 eV can differ, since a flatter band nearby can outweigh that state.", "These states are calculated without spin–orbit coupling, which would split Hg 5d.", "The remaining notes are on the crystal's structure and ground state.", "In a crystal of molecules, the gap in r²SCAN was typically 35 to 45% narrower than by G₀W₀ in our tests."], "caution": "Some of these results are doubtful; see the notes after them.", "structure": {"cell": {"a": 5.644, "b": 14.16, "c": 6.767, "beta": 106.78}, "sites": [["Hg", "4a", 0, 0.0498, 0], ["P", "4a", 0.0027, 0.3228, -0.007], ["P", "4a", 0.1021, 0.1893, 0.4737], ["H", "4a", -0.0372, 0.3532, 0.786], ["H", "4a", 0.0224, 0.4168, 0.0704], ["H", "4a", 0.1039, 0.2898, 0.4856], ["H", "4a", 0.148, 0.1791, 0.6905]], "relaxed_in": "r²SCAN", "starting_structure": "a calculated one from the Alexandria database"}, "values": {"filled_shells": {"Hg 5d": {"electrons_per_atom": 10.0, "centre_eV": -4.9, "lower_mark_eV": -5.1, "upper_mark_eV": -4.7}, "P 3p": {"electrons_per_atom": 3.4, "centre_eV": -3.3, "lower_mark_eV": -6.4, "upper_mark_eV": -0.7}, "H 1s": {"electrons_per_atom": 0.9, "centre_eV": -5.07, "lower_mark_eV": -9.8, "upper_mark_eV": -2.8}}, "shares_within_0.3_eV_of_the_valence_band_top_percent": {"P 3p": 69, "H 1s": 2, "the rest": 28}, "shares_within_0.3_eV_of_the_conduction_band_bottom_percent": {"P 3p": 31, "H 1s": 18, "the rest": 51}, "shares_of_the_highest_filled_state_percent": {"P 3p": 73, "H 1s": 2, "the rest": 25}, "shares_of_the_lowest_empty_state_percent": {"P 3p": 31, "H 1s": 17, "the rest": 52}}, "ground_state": {"method": "r²SCAN", "program": "our DFT code", "energy_above_hull_meV_per_atom": 46, "magnetic_order": "none"}, "notes_on_the_results": {"notes": ["The rest of the states lies in shells that aren't named, such as most elements' outer s, or in no orbital, as between the atoms. At the conduction-band bottom it is so large that the named shells are a poor description. Most metals' empty p shells aren't projected on, so their neighbours' counts and shares take in part of that weight.", "The remaining notes are on the crystal's structure and ground state.", "The crystal's relaxation moved far from the starting structure.", "Started from a learned potential's guess instead, DFT relaxes the crystal into another form, with space group Cc and 17.55 Å³ per atom, which is 4 meV per atom lower."]}, "run_times": {"this_property": ["Our DFT code, r²SCAN single point with density of states (14 atoms, 100 k-points, 1,089-point k-mesh for the density of states): 34 s on 16 vCPUs (Intel Xeon)."]}}